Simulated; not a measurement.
{"defect": "N in place of O", "place": "9.9 Å from the electrode's outer plane at interface 1, in the monoclinic HfO₂", "stack": "monoclinic HfO₂(010) between Mo(110) electrodes with 5.6 more O per nm²", "series": ["N in place of O, in a stack of monoclinic HfO₂(010) between Mo(110) electrodes with 5.6 more O per nm², by its depth", "Impurities in place of O in the middle of the oxide, in a stack of monoclinic HfO₂(010) between Mo(110) electrodes with 5.6 more O per nm², by the element", "N in place of O in the middle of the oxide, for monoclinic HfO₂ between electrodes, by the electrode"], "model": "The clean cell has 255 atoms and an area of 107 Å², with sides of 10.6 and 10.2 Å. It repeats the electrode and the oxide with no vacuum, so it's a shorted capacitor with two interfaces, whose outer planes of metal are 21.5 Å apart. The electrode is 5 atomic planes of bcc Mo(110). It's strained by +2.5% and −1.0% in the plane, to fit the oxide, which has r²SCAN's lattice. The oxide has 6 O atoms beyond its formula for each interface. From interface 1 to 2, its planes of 8 cations have 14, 16, 16, 16, 16, 16, 16 and 14 O atoms before, between and after them. The learned potential PET-MAD annealed its faces from 2200 K, with springs that kept the electrode whole and the layers from mixing. r²SCAN took the lowest of 3 such stacks, tried 14 local disturbances on it (none of the last round lowered it by over 0.06 eV), and relaxed its atoms and period. It is one model, and a real interface has many structures.", "method": "Plane-wave PAW DFT, with waves that fade out about a cutoff of 510 eV and end at 561, a shifted 2×2×1 k-mesh and 0.2 eV of Gaussian smearing, extrapolated to none. The meta-GGA r²SCAN and the screened hybrid HSE06 each relaxed all the atoms, and the meta-GGA LAK is a single point on r²SCAN's structures. Each functional's last run had a search for lower electronic states, and a free spin unless a note says otherwise. A hybrid gives the oxide the widest gap of these, and is the least suited to the metal. The learned potential PET-MAD relaxed 13 starts at this site. r²SCAN relaxed 1 of the resulting forms, and then the lowest with its ions moved as for a higher and a lower charge. HSE06 began from r²SCAN's lowest, from any near rival of another charge, and with those moves if a level lay near the Fermi level. Before r²SCAN's lowest form was chosen, another learned potential relaxed 64 distortions of the best so far, which gave no new form to try. The lattice is the clean stack's. Every formation energy includes r²SCAN's step to a 4×4×1 mesh, which is +0.00 eV. The oxide's band edges are its bulk's in the same functional, lined up by the potential at its inner atoms. The cell is neutral, so any charge on the defect comes from the electrodes, whose Fermi level sets it. Every value is for this cell's 9.4 × 10¹³ defects per cm², with no correction to a lone defect. Inside the oxide that density favours smaller charges, lowers a positive defect's levels and raises a negative one's. No value has vibrations or temperature.", "known_errors": "Against 10 measured barriers for electrons, in stacks with stoichiometric interfaces, HSE06 was 1.34 eV off on average (42% of their size), mostly too low. That failed our check, as it did no better between like cases than predicting no change. Against 8 measured barriers for electrons, in stacks with oxidised interfaces, HSE06 was 0.80 eV off on average (25% of their size), mostly too low. That failed our check, as it did no better between like cases than predicting no change. A defect's shift of the barrier had the measured sign in 9 of 9 cases in HSE06, as a median over sites, though 7 of those medians were under 0.1 eV. No formation energy or size of a shift was checked. Where this model's barriers differ from a real gate's, a defect inside the oxide can take another charge there, and its energy differs by about its charge times that. In r²SCAN, doubling the cell's area (at one k-point) lowered the formation energies of charged defects inside the oxide by 0.07 to 0.21 eV in HfO₂ (four cases, averaging 3.5% of their mean size) and by 0.4 to 0.5 eV in SiO₂ (three, 23%). It moved two in amorphous Al₂O₃ by −0.1 and +0.7 eV, the second of which had rebuilt the small cell's glass, and two at an interface by up to 0.06 eV. A harder search, from other random starts, agreed within 0.02 eV in 22 of 23 sampled cases, and lowered one O vacancy in a glass by 1.4 eV (23%). Both used only PET-MAD. Further starts from another learned potential lowered 5 of 50 cases by over 0.1 eV, by a median of 0.4 eV (19%) and up to 4.8, and the method says whether this case had those. No search annealed, so a lower form can still be missed, above all in a glass.", "conventions": "A formation energy exchanges atoms with N₂ molecules and O₂ molecules. Edges and peaks count from the Fermi level, and the near atoms' places from the defect, with z rising through the oxide from interface 1 to 2. The barrier runs from the Fermi level to the oxide's conduction edge, and HSE06's is for its own relaxed stack. The bands' shift fades towards a far electrode because the two are shorted. A peak is one in the density of Kohn–Sham states on the oxide's atoms near the defect, between −5 and +2.8 eV, and isn't a charge transition level. An orbital of both spins that lay wholly on those atoms would count as two states. The defect's charge state counts from the clean site, and is inferred from the count of electrons, the spin and the electrode's gain of Bader electrons, where those agree. Other charge states are given if they were found within 0.7 eV in r²SCAN, or 0.35 in HSE06. The electrode's gain is a tenth to four fifths of the charge, since the oxide's polarisation offsets part of it, and its outer layer can take part.", "the_site_in_the_clean_stack_in_r²SCAN": [{"atom": "O154", "bonds_angstrom": ["Hf 2.04", "Hf 2.06", "Hf 2.14"], "bader_charge": -1.34}], "formation_energy_eV": {"HSE06": 3.73, "LAK": 3.84, "r²SCAN": 3.69}, "inferred_charge_state": {"HSE06": "−1", "LAK": "−1", "r²SCAN": "−1"}, "electron_barrier_of_the_clean_interface_eV": {"HSE06": 1.67, "LAK": 1.47, "r²SCAN": 1.32}, "agreement_of_the_functionals": {"formation_energy": "the same sign in all, with a spread of 0.15 eV, or 4% of its mean size"}, "relaxed_structure": {"HSE06": {"bonds_angstrom": {"N256": {"Hf138": 1.98, "Hf162": 2.01, "Hf159": 2.07}}, "largest_move_of_a_host_atom_angstrom": {"within 5 Å": 0.09, "beyond": 0.05}, "near_atoms_angstrom": {"N256": [0.0, 0.0, 0.0], "Hf138": [0.87, -1.01, -1.47], "Hf162": [-0.02, 1.69, 1.08], "Hf159": [-1.71, -0.99, 0.63], "O144": [-0.54, -2.5, -0.46], "O167": [-1.79, 0.73, 1.77], "O143": [-2.71, 0.03, -0.83], "O142": [2.69, -0.01, -0.9], "O178": [0.88, 0.72, 2.67], "O130": [0.95, 0.68, -2.69], "O150": [1.29, 2.63, -0.37], "O174": [-0.4, -1.92, 2.25], "O146": [-1.38, 2.65, -0.48], "O148": [2.11, -2.42, -0.38], "Hf160": [0.81, -3.29, 1.09], "O126": [-0.4, -1.92, -2.99], "O170": [2.25, -1.91, 2.16]}}, "r²SCAN": {"bonds_angstrom": {"N256": {"Hf138": 1.98, "Hf162": 2.01, "Hf159": 2.08}}, "largest_move_of_a_host_atom_angstrom": {"within 5 Å": 0.1, "beyond": 0.05}}}, "electrons": {"HSE06": {"oxide_edges_nearest_the_defect_in_the_clean_stack_eV": {"valence": -4.06, "conduction": 1.62}, "those_edges_as_the_layer_of_defects_shifts_them_eV": {"valence": -3.73, "conduction": 1.95}, "peaks_that_it_adds_in_that_gap": [{"eV": -3.14, "state": "filled", "states_on_the_near_atoms": 1.7, "mostly_on": ["N256"]}, {"eV": -2.73, "state": "filled", "states_on_the_near_atoms": 1.9, "mostly_on": ["N256"]}], "bader_electrons_gained_by_the_electrode": -0.39, "bader_charges": {"N256": -1.7, "Hf138": 2.67, "Hf162": 2.69, "Hf159": 2.71}, "their_changes_from_the_clean_stack": {"Hf138": -0.1, "Hf162": -0.08, "Hf159": -0.06}, "spin_on_the_near_atoms_muB": 0.0, "shift_of_the_oxide's_bands_eV_by_distance_from_that_interface": {"4 Å": 0.15, "7 Å": 0.29, "11 Å": 0.33, "15 Å": 0.24, "17 Å": 0.12}}, "LAK": {"oxide_edges_nearest_the_defect_in_the_clean_stack_eV": {"valence": -3.39, "conduction": 1.42}, "those_edges_as_the_layer_of_defects_shifts_them_eV": {"valence": -3.05, "conduction": 1.76}, "peaks_that_it_adds_in_that_gap": [{"eV": -2.27, "state": "filled", "states_on_the_near_atoms": 2.7, "mostly_on": ["N256"]}], "bader_electrons_gained_by_the_electrode": -0.39, "bader_charges": {"N256": -1.72, "Hf138": 2.69, "Hf162": 2.7, "Hf159": 2.72}, "their_changes_from_the_clean_stack": {"Hf138": -0.09, "Hf162": -0.07, "Hf159": -0.06}, "spin_on_the_near_atoms_muB": 0.0, "shift_of_the_oxide's_bands_eV_by_distance_from_that_interface": {"4 Å": 0.15, "7 Å": 0.29, "11 Å": 0.34, "15 Å": 0.25, "17 Å": 0.12}}, "r²SCAN": {"oxide_edges_nearest_the_defect_in_the_clean_stack_eV": {"valence": -3.31, "conduction": 1.27}, "those_edges_as_the_layer_of_defects_shifts_them_eV": {"valence": -2.99, "conduction": 1.59}, "peaks_that_it_adds_in_that_gap": [{"eV": -2.38, "state": "filled", "states_on_the_near_atoms": 2.8, "mostly_on": ["N256"]}], "bader_electrons_gained_by_the_electrode": -0.37, "bader_charges": {"N256": -1.67, "Hf138": 2.63, "Hf162": 2.65, "Hf159": 2.67}, "their_changes_from_the_clean_stack": {"Hf138": -0.1, "Hf162": -0.08, "Hf159": -0.06}, "spin_on_the_near_atoms_muB": 0.0, "shift_of_the_oxide's_bands_eV_by_distance_from_that_interface": {"4 Å": 0.14, "7 Å": 0.27, "11 Å": 0.32, "15 Å": 0.24, "17 Å": 0.11}}}, "run_times": ["search of the defect's forms with the learned potential PET-MAD (255 atoms): 146 s on 16 vCPUs (AMD EPYC).", "relaxation with r²SCAN (255 atoms): 154 s on 16 vCPUs (AMD EPYC).", "single point with r²SCAN, 4 runs (255 atoms): 282 to 1,646 s each on 32 vCPUs (AMD EPYC, Intel Xeon).", "relaxation with r²SCAN, 3 runs (255 atoms): 471 to 862 s each on 32 vCPUs (AMD EPYC).", "relaxations with a learned potential, and not DFT (255 atoms): 10 s on one shared H100.", "single point with HSE06 (255 atoms): 253 s on one H100.", "relaxation with HSE06, 2 runs (255 atoms): 40 to 51 s each on one H200.", "single point with HSE06, 2 runs (255 atoms): 215 to 267 s each on one H200.", "single point with LAK, 2 runs (255 atoms): 1,455 to 2,177 s each on 32 vCPUs (AMD EPYC, Intel Xeon)."]}